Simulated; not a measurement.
{"formula": "Mg5SeS4", "space_group": "I4/mmm", "property": "dielectric response", "method": {"name": "r²SCAN perturbation theory, at 0 K", "program": "dft", "known_error": "In our tests against measurements, in r²SCAN, electronic permittivities of main-group and closed-shell compounds were typically 4% too high (65 crystals), and static ones under 20 were 4% off (85, mostly measured at room temperature)."}, "notes": ["The indices and the reflectance, at normal incidence, hold well below the gap and above the vibrations, and the polarisability is by Clausius and Mossotti's relation. A single permittivity is a mean over directions, and the single index and the reflectance follow from the mean electronic permittivity. The principal indices are listed lowest first, and the birefringence is their spread.", "Tensors have x along a and y in the plane of a and b, and a Born tensor is that of the atom at its site's listed position, with a row for each direction of the field. An element's sites are numbered in the structure's order.", "The listed frequencies are harmonic, at Γ and transverse, with each degenerate set given once. Stability away from Γ wasn't calculated.", "The remaining notes are on the crystal's structure and ground state.", "The gap in r²SCAN is typically 20 to 30% too narrow, by our tests."], "caution": "Some of these results are doubtful; see the notes after them.", "structure": {"cell": {"a": 3.722, "c": 26.274}, "sites": [["Mg", "2a", 0, 0, 0], ["Mg", "4e", 0, 0, 0.2003], ["Mg", "4e", 0, 0, 0.3964], ["Se", "2b", 0, 0, 0.5], ["S", "4e", 0, 0, 0.1018], ["S", "4e", 0, 0, 0.2989]], "relaxed_in": "r²SCAN", "starting_structure": "a calculated one from the Alexandria database"}, "values": {"static_permittivity": 15.8, "electronic_permittivity": 5.06, "ionic_permittivity": 10.7, "refractive_index": 2.25, "principal_refractive_indices": [2.247, 2.251, 2.251], "birefringence": 0.004, "reflectance_below_the_gap": 0.148, "electronic_polarisability_Å3_per_formula_unit": 25.0, "static_permittivity_tensor": [[15.9, 0, 0], [0, 15.9, 0], [0, 0, 15.5]], "electronic_permittivity_tensor": [[5.07, 0, 0], [0, 5.07, 0], [0, 0, 5.05]], "born_charges_e": [{"site": "Mg1", "mean": 2.29, "tensor": [[2.35, 0, 0], [0, 2.35, 0], [0, 0, 2.16]]}, {"site": "Mg2", "mean": 2.34, "tensor": [[2.32, 0, 0], [0, 2.32, 0], [0, 0, 2.4]]}, {"site": "Mg3", "mean": 2.33, "tensor": [[2.32, 0, 0], [0, 2.32, 0], [0, 0, 2.34]]}, {"site": "Se", "mean": -2.18, "tensor": [[-2.24, 0, 0], [0, -2.24, 0], [0, 0, -2.06]]}, {"site": "S1", "mean": -2.37, "tensor": [[-2.37, 0, 0], [0, -2.37, 0], [0, 0, -2.39]]}, {"site": "S2", "mean": -2.35, "tensor": [[-2.32, 0, 0], [0, -2.32, 0], [0, 0, -2.4]]}], "infrared_active_frequencies_cm-1": [83, 121, 150, 167, 212, 231, 243, 258, 264, 330], "permittivity_that_each_adds": [0.08, 0.08, 0.17, 1.2, 6.27, 0.29, 1.91, 0.04, 0.53, 0.16], "other_optical_frequencies_cm-1": [97, 131, 173, 220, 225, 241, 300, 358], "highest_polar_longitudinal_frequency_cm-1": 406}, "ground_state": {"method": "r²SCAN", "program": "dft", "energy_above_hull_meV_per_atom": 13, "magnetic_order": "none"}, "notes_on_the_results": {"notes": ["The k-mesh may be coarse for the vibrations. It wasn't refined further, since a small error in their forces would change the static permittivity by under 4%.", "Of the 10.7 that the ions add to the mean permittivity, 6.27 comes from the vibration at 212 cm⁻¹ (kinetic energy 54% Mg and 46% S), 1.91 from that at 243 cm⁻¹ (63% Mg and 37% S) and 1.20 from that at 167 cm⁻¹ (84% Mg and 11% S). The lowest vibration that adds 0.1 or more is at 150 cm⁻¹ (58% Se, 26% Mg and 16% S), and adds 0.17. The polar vibrations' mean frequency, weighted by what each adds and taken over inverse squares, is 209 cm⁻¹.", "The lowest optical vibration's kinetic energy is 47% Se, 34% Mg and 20% S, and the highest one's 54% Mg and 46% S.", "The structure's symmetry forbids piezoelectricity."]}, "run_times": {"this_property": ["r²SCAN DFPT Γ-point phonons, permittivity and Born charges with their ground state (10 atoms, 49 k-points, 49-point k-mesh for the density and further k-points of its own for the field's response): 23 s on 16 vCPUs (Intel Xeon)."]}}